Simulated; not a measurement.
{"property": "core-level binding energies and their shifts (XPS)", "surface": "bare monoclinic HfO₂(-111)", "species": "InMe3 (trimethylindium), adsorbed whole. Its In is bonded to 1 O of the surface; 1 of its C is bonded to 1 Hf of the surface.", "structure_from": "r²SCAN+rVV10 in our DFT code relaxed it, after a search with a learned potential. It's the lowest structure found in which the adsorbate stays whole, and its reactions, which may lead lower, weren't searched for. In that functional it lies at -1.58 eV from the clean slab and the free adsorbate.", "series": ["Core levels after adsorption of the compounds MMe3 on bare monoclinic HfO₂(-111), changing the central atom M", "Core levels after adsorption of InMe3 on bare oxides, changing the oxide", "Core levels after adsorption of InMe3 on bare HfO₂, changing its form and face", "Core levels after adsorption of InMe3 on monoclinic HfO₂(-111), changing how the surface is ended"], "slab": "The slab was cut from the bulk crystal, with 3 trilayers, of which the lowest is held. Its back is bare and relaxed. Here its cell has 72 O, 36 Hf, In, 3 C and 9 H in all, on 1.31 nm², which makes 0.76 of the added species per nm².", "definition": "A binding energy is the energy that takes one electron out of that atom's core shell, with the other electrons relaxed and the nuclei held, as in the main line of an X-ray photoelectron spectrum (XPS). It counts from the clean face's vacuum level, with the substrate's own lines held where they are on the clean face, as spectra are aligned in practice. A measured spectrum counts from the sample's Fermi level, and so lies several eV lower, so it's the distances between the lines here, the substrate's included, that compare with one. A shift is this line less the other, so that a positive one is a higher binding energy. Its initial-state part is the change in the depth of the shell's Kohn–Sham level without a hole, and its final-state part is the rest, which is negative where the hole is better screened. Satellites, multiplets and vibrations are left out.", "method": "Plane-wave PAW DFT in VASP 6.6.1, in r²SCAN, HSE06 and PBEsol, all on that one structure, with a cutoff of 450 eV, real-space projectors, Gaussian smearing of 0.05 eV, the Γ point, and the Coulomb kernel cut off across the vacuum. The PAW files are O, Hf_sv_GW, In_d, C and H. Each energy is the difference of two self-consistent total energies, with and without the hole (ΔSCF). The hole is spherical and has no spin, and the rest of the core is frozen. The runs have no spin. The electron leaves the slab. Our own classical correction turns the thin slab, with a hole in every cell, into a thick solid with one hole. It treats the hole as a charge in a layered dielectric (after Komsa and Pasquarello, Phys. Rev. Lett. 110, 095505, 2013), whose permittivity is the slab's own answer to a field in r²SCAN. With a hole the bands' fillings are held, with few or no empty bands, so VASP's warnings of too few bands and of their order are expected. The energy is minimised until a step gains under 3 meV, or for at most 16 steps (twice, if those still gain over 30), in PBEsol from the ground state's orbitals, and then in each other functional from the last one's. That aims at the state which grows out of the ground state, though where the hole pulls an empty level down, electrons can drift into it. Charges are Bader's, from critic2, and count the hole's own. They're only a rough guide to a shift, since a hole makes its atom's basin swell, and the border between two atoms of one element moves easily. So a species' gain of Bader electrons overstates what the hole draws from the slab, most of all where its atom is bonded to the surface. A bond here is a distance within about 0.4 Å of the sum of two covalent radii.", "scale": "The calculation gives only differences, so each functional is made to match one measured line of each element, which no shift depends on: In 3d5/2 at 443.9 eV from the Fermi level in indium (as given by the X-Ray Data Booklet), with HSE06 made to match r²SCAN on InMe3 gas instead; C 1s at 290.84 eV in CH4 gas (as given by Wang and Chong, 2025); Hf 4f7/2 at 14.2 eV from the Fermi level in hafnium (as given by the X-Ray Data Booklet), with HSE06 made to match r²SCAN on HfCl4 gas instead; O 1s at 539.9 eV in H2O gas (as given by Ozaki et al., 2016). ", "known_errors": "Our lab check was on OH, water and small molecules on oxides, half of them on TiO₂. r²SCAN missed 14 measured shifts between two lines of one element in one sample by 0.30 eV on average, or 11% of their mean size (HSE06 by 0.31 eV and PBEsol by 0.29 eV), and by 1.1 at most, and had the right sign in 14 of the 14 of 0.2 eV or more. It missed 4 distances between lines of unlike elements by 0.34 eV on average, or 0.16% (HSE06 by 0.26 eV and PBEsol by 0.53 eV), and by 0.5 at most. That met our own marks. It had no case like this one, with such a species on this sort of substrate, so these values' errors may be larger. A transition metal's own line in a compound is less sure: r²SCAN missed 6 measured shifts of Ti, Cr, Fe and Co between gases by 0.45 eV on average, or 18% (HSE06 by 0.30 eV). The scale of In and Hf is set in a metallic crystal, and carries over to other materials less well. On such scales r²SCAN's binding energies of gases were off from measurements by -0.1 to +0.1 eV for Sn, -1.2 to -0.3 eV for Ti, -1.1 to -0.3 eV for Cr, +0.3 to +0.4 eV for Fe and +0.2 to +0.9 eV for Co (at most 0.3%), and no other element was tested. A distance between such a line and another element's has that error too, and shifts between like compounds should be surer. On the molecules by which we chose the PAW files, r²SCAN's shifts differed on average from those of all-electron PySCF, whose whole core relaxes, by 0.04 eV for In (2%; 3 molecules; 0.08 eV in the final-state part alone), 0.05 eV for C (1%; 10 molecules; 0.03 eV in the final-state part alone), 0.04 eV for Hf (2%; 3 molecules; 0.25 eV in the final-state part alone) and 0.03 eV for O (2%; 8 molecules; 0.05 eV in the final-state part alone). In tests on a few insulators and semiconductors, a line moved by 0.03 eV on average and 0.16 at most with the holes twice as far apart, at the same coverage (21 holes, in PBEsol); by 0.03 eV on average and 0.10 at most with a thicker slab (9 holes, in PBEsol); by 0.01 eV on average and 0.08 at most with a finer k-mesh (15 holes, in PBEsol); by 0.03 eV on average and 0.13 at most with a cutoff of 600 eV and exact projectors (9 holes, in r²SCAN). Between our thin slabs of one compound, the distance of the substrate's own lines from each other varies by up to about 0.4 eV (0.7 in SrTiO₃). No shift of a surface species from a free molecule was checked against measurements, and such a one also has the error of the face's vacuum level. The lines are for this coverage, and include the field of the species in the other cells. In three PBEsol tests outside metals, a quarter of the coverage moved a line by 0.14 to 0.37 eV, or 14 to 27% of the species' change to the vacuum level. A line also depends on its structure: bonds 0.02 Å shorter moved one molecule's Hf 4f by 0.22 eV.", "substrate": {"about": "Its own lines are of a hole on one atom near the clean slab's middle, which is only 4 Å under its outermost atoms, moved by their initial-state shifts to the mean of that element's atoms there.", "binding_energy_eV": {"Hf 4f7/2": {"r²SCAN": 21.57, "HSE06": 21.54, "PBEsol": 21.24}, "O 1s": {"r²SCAN": 535.48, "HSE06": 535.48, "PBEsol": 535.65}}, "standard_deviation_of_those_atoms'_levels_in_r²SCAN_eV": {"Hf": 0.1, "O": 0.33}, "electronic_permittivity_in_the_slab's_middle_in_r²SCAN": 4.5, "change_of_the_vacuum_level_from_the_clean_face's_in_r²SCAN_eV": -0.1}, "lines": [{"line": "In 3d5/2", "atom": "In1", "which_is": "In in InMe3, bonded to 3 C, and to O of the surface", "atoms_like_it_with_itself": 1, "bond_lengths_ang": {"C": [2.16, 2.18, 2.31], "surface O": [2.16]}, "height_over_the_clean_face's_outermost_heavy_atom_ang": 2.0, "binding_energy_eV": {"r²SCAN": 449.1, "HSE06": 449.1, "PBEsol": 449.09}, "shifts": [{"from": "free InMe3's In bonded to 3 C", "eV": {"r²SCAN": -1.39, "HSE06": -1.4, "PBEsol": -1.42}, "initial-state_part_in_r²SCAN_eV": -0.14, "final-state_part_in_r²SCAN_eV": -1.25}], "in_r²SCAN": {"bader_charge_without_and_with_the_hole_e": [1.36, 1.73], "species'_gain_of_bader_electrons_with_the_hole": 0.18, "correction_for_the_hole's_images_already_included_eV": 2.7}}, {"line": "C 1s", "atom": "C2", "which_is": "C in InMe3, bonded to 3 H and In, and to Hf of the surface", "atoms_like_it_with_itself": 1, "bond_lengths_ang": {"H": [1.09, 1.1, 1.1], "In": [2.31], "surface Hf": [2.63]}, "height_over_the_clean_face's_outermost_heavy_atom_ang": 1.7, "binding_energy_eV": {"r²SCAN": 288.58, "HSE06": 288.63, "PBEsol": 288.68}, "shifts": [{"from": "free InMe3's C bonded to 3 H and In", "eV": {"r²SCAN": -0.77, "HSE06": -0.76, "PBEsol": -0.79}, "initial-state_part_in_r²SCAN_eV": 0.47, "final-state_part_in_r²SCAN_eV": -1.24}], "in_r²SCAN": {"bader_charge_without_and_with_the_hole_e": [-0.53, -1.24], "species'_gain_of_bader_electrons_with_the_hole": 0.18, "correction_for_the_hole's_images_already_included_eV": 2.64}}, {"line": "C 1s", "atom": "C3", "which_is": "C in InMe3, bonded to 3 H and In", "atoms_like_it_with_itself": 1, "bond_lengths_ang": {"H": [1.09, 1.09, 1.09], "In": [2.16]}, "height_over_the_clean_face's_outermost_heavy_atom_ang": 3.3, "binding_energy_eV": {"r²SCAN": 288.59, "HSE06": 288.62, "PBEsol": 288.7}, "shifts": [{"from": "free InMe3's C bonded to 3 H and In", "eV": {"r²SCAN": -0.76, "HSE06": -0.77, "PBEsol": -0.78}, "initial-state_part_in_r²SCAN_eV": 0.13, "final-state_part_in_r²SCAN_eV": -0.89}], "in_r²SCAN": {"bader_charge_without_and_with_the_hole_e": [-0.38, -1.19], "species'_gain_of_bader_electrons_with_the_hole": 0.12, "correction_for_the_hole's_images_already_included_eV": 2.91}}, {"line": "C 1s", "atom": "C4", "which_is": "C in InMe3, bonded to 3 H and In", "atoms_like_it_with_itself": 1, "bond_lengths_ang": {"H": [1.09, 1.09, 1.1], "In": [2.18]}, "height_over_the_clean_face's_outermost_heavy_atom_ang": 1.8, "binding_energy_eV": {"r²SCAN": 288.73, "HSE06": 288.77, "PBEsol": 288.81}, "shifts": [{"from": "free InMe3's C bonded to 3 H and In", "eV": {"r²SCAN": -0.61, "HSE06": -0.61, "PBEsol": -0.66}, "initial-state_part_in_r²SCAN_eV": 0.6, "final-state_part_in_r²SCAN_eV": -1.21}], "in_r²SCAN": {"bader_charge_without_and_with_the_hole_e": [-0.41, -1.2], "species'_gain_of_bader_electrons_with_the_hole": 0.13, "correction_for_the_hole's_images_already_included_eV": 2.68}}, {"line": "Hf 4f7/2", "atom": "Hf5", "which_is": "surface Hf bonded to 6 O, and to C of the species", "atoms_like_it_with_itself": 1, "bond_lengths_ang": {"O": [2.07, 2.07, 2.11, 2.22, 2.23, 2.26], "species C": [2.63]}, "height_over_the_clean_face's_outermost_heavy_atom_ang": -0.8, "binding_energy_eV": {"r²SCAN": 21.62, "HSE06": 21.61, "PBEsol": 21.28}, "shifts": [{"from": "the substrate's own line", "eV": {"r²SCAN": 0.05, "HSE06": 0.07, "PBEsol": 0.04}, "initial-state_part_in_r²SCAN_eV": 0.05, "final-state_part_in_r²SCAN_eV": 0.0}], "in_r²SCAN": {"bader_charge_without_and_with_the_hole_e": [2.64, 2.73], "correction_for_the_hole's_images_already_included_eV": 2.35}}, {"line": "O 1s", "atom": "O6", "which_is": "surface O bonded to 2 Hf, and to In of the species", "atoms_like_it_with_itself": 1, "bond_lengths_ang": {"Hf": [2.01, 2.07], "species In": [2.16]}, "height_over_the_clean_face's_outermost_heavy_atom_ang": 0.0, "binding_energy_eV": {"r²SCAN": 534.74, "HSE06": 534.71, "PBEsol": 534.92}, "shifts": [{"from": "the substrate's own line", "eV": {"r²SCAN": -0.74, "HSE06": -0.78, "PBEsol": -0.73}, "initial-state_part_in_r²SCAN_eV": -0.82, "final-state_part_in_r²SCAN_eV": 0.08}], "in_r²SCAN": {"bader_charge_without_and_with_the_hole_e": [-1.28, -0.78], "correction_for_the_hole's_images_already_included_eV": 2.41}}], "agreement_of_the_functionals": {"shifts_whose_sign_they_agree_on": 5, "shifts_whose_sign_they_disagree_on": 0, "other_shifts_within_0.1_eV_of_zero_in_one_or_more": 1, "their_mean_span": "0.03 eV, or 5% of the shifts' mean size"}, "clean_face's_top_atoms'_binding_energies_in_r²SCAN_eV": ["O bonded to 2 Hf, 0.0 Å deep: 534.35", "Hf bonded to 6 O, 1.4 Å deep: 21.67", "O bonded to 3 Hf, 0.5 Å deep: 535.17", "Hf bonded to 7 O, 1.4 Å deep: 21.33", "O bonded to 4 Hf, 2.2 Å deep: 535.37", "O bonded to 3 Hf, 1.0 Å deep: 535.04", "O bonded to 3 Hf, 2.5 Å deep: 535.28"], "structure": {"about": "In Å, with z along the outward normal. The atoms with lines are numbered, and the rest of the species and the slab's nearest atoms follow.", "cell_ang": [[11.87, 0.0, 0.0], [-4.945, 11.033, 0.0], [0.0, 0.0, 24.0]], "atoms": ["In1 0.00 0.00 0.00", "C2 -1.73 1.51 -0.28", "C3 1.42 0.85 1.38", "C4 -0.80 -2.03 -0.12", "Hf5 -0.87 1.46 -2.76", "O6 0.78 0.52 -1.94", "H 2.39 0.35 1.28", "H 1.09 0.76 2.41", "H 1.55 1.91 1.15", "H -1.51 2.55 -0.03", "H -2.14 1.07 0.64", "H -2.62 1.51 -0.92", "H -0.19 -2.64 -0.80", "H -0.78 -2.56 0.83", "H -1.84 -1.99 -0.45", "Hf 1.81 -0.29 -3.46", "O 0.10 0.66 -4.40", "O 0.46 3.09 -2.85", "O -2.66 1.54 -4.08", "O -1.96 3.38 -2.47", "O -2.00 -0.49 -2.59", "O 0.60 -1.94 -3.13", "Hf -1.43 -2.51 -3.09", "O -0.18 -4.26 -2.91", "O -2.63 -4.07 -2.41", "O 2.80 1.63 -3.91", "O 3.64 -0.37 -2.42", "Hf -3.88 -0.05 -3.41", "O -5.01 1.74 -3.11", "Hf -3.83 3.42 -3.40", "Hf 1.71 -3.72 -3.42", "Hf -0.76 4.88 -3.13"]}, "run_times": ["the ground state of a slab in VASP, in PBEsol and then r²SCAN and then HSE06, with its answer to a field (121 atoms): 5,226 s on 16 vCPUs (Intel Xeon).", "a core hole of a slab in VASP, in PBEsol and then r²SCAN and then HSE06, 6 runs (121 atoms): 1,713 to 2,994 s each on 16 vCPUs (AMD EPYC, Intel Xeon)."]}